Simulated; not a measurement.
{"formula": "Dy4MgRh", "space_group": "F-43m", "property": "surface energy and work function", "of": {"face": "(1 1 1)", "terminations": ["3 Dy, with Mg at 0.66 Å beneath it as cut", "3 Dy, with Mg3Rh at 0.11 Å beneath it as cut"]}, "method": {"name": "r²SCAN on a slab", "program": "our DFT code", "known_error": "In our r²SCAN tests, work functions were 0.2 eV too low on average and up to 0.7 (37 faces of 16 crystals), and five elements' mean surface energies within 21% of measurement; compounds' are untested."}, "notes": ["The surface stress is rough: in our test on one face of a metal, it went from 0.8 to 1.9 N/m with the mesh and the thickness.", "The cut breaks 18.6 Dy–Dy (3.51 to 3.68 Å), 11.1 Dy–Mg (3.49 to 3.54 Å), 7.4 Dy–Rh (2.80 to 3.51 Å) and 3.7 Mg–Mg (3.06 Å) bonds per nm², for the two new faces together.", "The slab's two sides differ, so its energy and stress are their means, and any pair of numbers is in the order of the terminations.", "The slab is bare and stoichiometric. A learned potential (PET-OMat) chose its cut and starting positions, from which r²SCAN relaxed it, with its middle held. A reconstruction may have been missed, and no other thickness was tried.", "The remaining notes are on the crystal's structure and ground state.", "Dy is calculated as trivalent, with its 4f electrons held in the core, so their moment and levels are left out. Its PAW file is pslibrary's, regenerated with an added f projector that was set by agreement with VASP."], "values": {"mean_surface_energy_J_per_m2": 1.06, "work_function_eV": [2.93, 3.41], "mean_tensile_surface_stress_averaged_over_directions_N_per_m": 0.9, "outer_atoms_move_out_from_slab_middle_A": [{"Dy": -0.08}, {"Dy": -0.08}]}, "structure": {"cell": {"a": 13.66}, "sites": [["Dy", "16e", 0.0962, 0.0962, 0.0962], ["Dy", "24f", 0.3143, 0, 0], ["Dy", "24g", 0.5626, 0.25, 0.25], ["Mg", "16e", 0.3291, 0.3291, 0.3291], ["Rh", "16e", 0.8918, 0.8918, 0.8918]], "relaxed_in": "r²SCAN", "starting_structure": "a calculated one from the Materials Project", "slab": {"atoms": 48, "thickness_A": 15.8, "surface_cell": {"a": 9.66, "b": 9.66, "gamma": 120.0}}}, "ground_state": {"method": "r²SCAN", "program": "our DFT code", "energy_above_hull_meV_per_atom": 0, "magnetic_order_without_4f_moments": "none"}, "run_times": {"this_property": ["The learned potential PET-OMat, first guess at the structure, which DFT may not use (24 atoms): 7 s on 4 vCPUs (AMD EPYC).", "The learned potential PET-OMat, screening and relaxations of candidate slabs, 3 runs (at most 112 atoms): from 58 s (1 face) to 2.0 min (8 faces) on 16 vCPUs (Intel Xeon), summing to 4.7 min.", "Our DFT code, r²SCAN relaxation in a fixed cell, 5 runs (cell with vacuum): from 31 s (48 atoms, 16 k-points, 5 steps) to 2.3 min (48 atoms, 16 k-points, 6 steps) on 16 vCPUs, summing to 8.6 min.", "Our DFT code, r²SCAN single point, 8 runs: from 82 s (48 atoms, 36 k-points, cell with vacuum) to 5.3 min (72 atoms, 24 k-points, cell with vacuum) on 16 vCPUs, summing to 22 min.", "Together these used 9.4 vCPU-hours.", "These runs were for 5 cuts of its faces together."]}}